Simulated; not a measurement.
{"formula": "La2Rh3Ir", "space_group": "R-3m", "property": "surface energy and work function", "of": {"face": "(0 1 -1 2)", "terminations": ["half a plane of La, with 2 Rh at 0.96 Å beneath it as cut", "half a plane of La, with RhIr at 0.96 Å beneath it as cut"]}, "method": {"name": "r²SCAN on a slab", "program": "dft", "known_error": "In our r²SCAN tests, work functions were 0.2 eV too low on average and up to 0.7 (37 faces of 16 crystals), and five elements' mean surface energies within 21% of measurement; compounds' are untested."}, "notes": ["The surface stress is rough: in our test on one face of a metal, it went from 0.8 to 1.9 N/m with the mesh and the thickness.", "The cut leaves half of one plane on each side, and a face that ends in a whole plane can have very different values.", "The slab's two sides differ, so its energy and stress are their means, and any pair of numbers is in the order of the terminations.", "The slab is bare and stoichiometric. A learned potential (PET-OMat) chose its cut and starting positions, from which r²SCAN relaxed it, with its middle held. A reconstruction may have been missed, and no other thickness was tried.", "The values leave out spin–orbit coupling."], "caution": "Some of these results are doubtful; see the notes after them.", "values": {"mean_surface_energy_J_per_m2": 1.63, "work_function_eV": [3.33, 3.26], "mean_tensile_surface_stress_averaged_over_directions_N_per_m": 1.9, "outer_atoms_move_out_from_slab_middle_A": [{"La": -0.25}, {"La": -0.4}]}, "structure": {"cell": {"a": 5.419, "c": 13.277}, "sites": [["La", "6c", 0, 0, 0.3748], ["Rh", "9d", 0.5, 0, 0.5], ["Ir", "3a", 0, 0, 0]], "relaxed_in": "r²SCAN", "starting_structure": "a calculated one from the Alexandria database", "slab": {"atoms": 48, "thickness_A": 15.3, "surface_cell": {"a": 7.66, "b": 7.66, "gamma": 90.0}}}, "ground_state": {"method": "r²SCAN", "program": "dft", "energy_above_hull_meV_per_atom": 0, "magnetic_order": "none"}, "notes_on_the_results": {"notes": ["Relaxing moves La atoms by up to 1.9 Å, so the values are of a face that has rearranged, and may no longer end as it was cut.", "The cut breaks 25.5 La–Rh (3.18 Å), 8.5 La–Ir (3.18 Å), 6.8 La–La (3.32 Å), 6.8 Rh–Ir (2.71 Å) and 6.8 Rh–Rh (2.71 Å) bonds per nm², for the two new faces together.", "Another cut of this face gives 1.74 J/m², as the mean of its two sides.", "Another cut of this face gives 1.68 J/m²."]}, "run_times": {"this_property": ["The learned potential PET-OMat, first guess at the structure, which DFT may not use (6 atoms): 9 s on 4 vCPUs (AMD EPYC).", "The learned potential PET-OMat, screening and relaxations of candidate slabs, 3 runs (at most 112 atoms): from 53 s (1 face) to 6.5 min (12 faces) on 16 vCPUs (AMD EPYC), summing to 8.3 min.", "r²SCAN relaxation in a fixed cell, 7 runs (cell with vacuum): from 47 s (24 atoms, 49 k-points, 5 steps) to 6.8 min (48 atoms, 25 k-points, 11 steps) on 16 vCPUs (Intel Xeon), summing to 18 min.", "r²SCAN single point, 11 runs: from 30 s (24 atoms, 100 k-points, cell with vacuum) to 6.3 min (48 atoms, 60 k-points, cell with vacuum) on 16 vCPUs (Intel Xeon), summing to 23 min.", "r²SCAN single point, 3 runs (6 atoms): from 66 s (1,500 k-points) to 2.1 min (1,700 k-points) on 4 vCPUs (Intel Xeon), summing to 4.5 min.", "Together these used 14 vCPU-hours.", "These runs were for 7 cuts of its faces together."]}}